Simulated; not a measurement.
{"formula": "ScRh5Zn4", "space_group": "P4/mmm", "property": "electric field gradients and quadrupole couplings", "method": {"name": "r²SCAN", "program": "dft", "known_error": "In our tests on 74 crystals, 83 quadrupole couplings of various elements lay typically 10% from the measured ones, and within 25% four times in five, though small ones can be far off."}, "caution": "Some of these results are doubtful; see the notes after them.", "structure": {"cell": {"a": 3.063, "c": 14.82}, "sites": [["Sc", "1a", 0, 0, 0], ["Rh", "1d", 0.5, 0.5, 0.5], ["Rh", "2h", 0.5, 0.5, 0.1088], ["Rh", "2h", 0.5, 0.5, 0.3038], ["Zn", "2g", 0, 0, 0.2085], ["Zn", "2g", 0, 0, 0.4024]], "relaxed_in": "r²SCAN", "starting_structure": "a calculated one from the Alexandria database"}, "values": {"sites": null}, "ground_state": {"method": "r²SCAN", "program": "dft", "energy_above_hull_meV_per_atom": 33, "magnetic_order": "none"}, "notes_on_the_results": {"notes": ["The gradients are for atoms at rest. Vzz is the tensor's principal value of largest size, in 10²¹ V/m², and η its asymmetry. C_Q is the size of eQVzz/h, for ⁴⁵Sc, which has spin 7/2 and Q = −220 mb (Stone, IAEA, INDC(NDS)-0833, 2021). A site's number counts its element's sites in the structure's order. None is given as a value, since a gradient at Sc didn't settle.", "The gradient at Sc didn't settle, since its Vzz of about +0.06 changes by 0.07 on a coarser mesh of k-points.", "Vzz at other sites: Rh1 −1.32, Rh2 +1.24, Rh3 −0.11, Zn1 −0.10, Zn2 −0.06. Vzz at Rh3 is unsure, since it changes much with the k-points.", "At another element's site that isn't called unsure, a coarser mesh of k-points may change the gradient by up to a quarter, or by 0.04 × 10²¹ V/m² where it is small."]}, "run_times": {"this_property": ["r²SCAN single point with electric field gradients (10 atoms, 2,888 k-points): 17 s on 16 vCPUs (AMD EPYC).", "r²SCAN single point with electric field gradients (10 atoms, 1,350 k-points): 39 s on 4 vCPUs (AMD EPYC).", "Together these used 7.1 vCPU-minutes."]}}